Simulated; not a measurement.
{"formula": "CaYAgSe3", "space_group": "P2_1/m", "property": "relaxed structure and formation energy", "method": {"name": "r²SCAN", "program": "dft", "known_error": "On compounds other than oxides and halides in our tests, it missed measured formation enthalpies by 0.06 eV per atom and volumes by 1.6% on average. Its competing phases and elements may have used any of our builds. Put on one zero, their energies agreed within 0.13 meV per atom in nine of ten, but about one magnetic run in fifty ended in another state."}, "notes": ["A learned potential took the relaxation's first steps, and DFT finished it. No distortion of lower symmetry was looked for, except any that an order of spins or orbitals brings, so the crystal may be unstable against one.", "The hull is built from a list of measured and predicted phases of these elements, in the same method. Most of those were relaxed by a learned potential and then loosely by DFT, which in a few left the potential's cell as it was.", "In our tests the cohesive energies of 22 transition metals missed by 0.4 eV per atom on average, and a compound carries its elements' errors in proportion.", "A label such as Se1 counts that element's sites, in the structure's order.", "Our list of phases has no other structure of this formula, so none was compared.", "r²SCAN puts Cu's and Ag's filled d levels too high, so such a compound's gap is typically 0.6 to 1.1 eV too narrow, and can close."], "caution": "Some of these results are doubtful; see the notes after them.", "structure": {"cell": {"a": 8.201, "b": 4.078, "c": 9.202, "beta": 103.26}, "sites": [["Ag", "2e", 0.0927, 0.25, 0.0823], ["Ca", "2e", 0.1974, 0.25, 0.7452], ["Y", "2e", 0.6759, 0.25, 0.6703], ["Se", "2e", 0.0877, 0.25, 0.3667], ["Se", "2e", 0.5743, 0.25, 0.3467], ["Se", "2e", 0.7312, 0.25, 0.9915]], "relaxed_in": "r²SCAN", "before_relaxation": {"source": "a calculated one from the Open Quantum Materials Database", "space_group": "P2_1/m", "cell": {"a": 7.795, "b": 4.053, "c": 9.806, "beta": 105.12}, "sites": [["Ag", "2e", 0.0983, 0.25, 0.0879], ["Ca", "2e", 0.2466, 0.25, 0.7912], ["Y", "2e", 0.6909, 0.25, 0.6625], ["Se", "2e", 0.0503, 0.25, 0.3425], ["Se", "2e", 0.578, 0.25, 0.3576], ["Se", "2e", 0.7011, 0.25, 0.9673]]}}, "values": {"formation_energy_eV_per_atom": -1.692, "energy_above_hull_meV_per_atom": 39, "cohesive_energy_eV_per_atom": 4.47, "band_gap_eV": 1.13, "gap_is_direct": false, "least_direct_gap_eV": 1.16, "density_g_per_cm3": 5.25, "volume_Å3_per_atom": 24.96, "magnetic_order": "none", "dimensions_of_bonding": 3, "is_polar": false, "nearest_neighbours_Å": {"Ag–Se": 2.63, "Y–Se": 2.87, "Ca–Se": 3.02}, "neighbours": {"Ag": "4 Se (1 at 2.63, 2 at 2.67 and 1 at 2.89 Å), 2 Ag at 2.78 Å, 2 Y at 3.31 Å and 1 Ca at 3.40 Å", "Ca": "7 Se at 3.02 to 3.39 Å and 1 Ag at 3.40 Å", "Y": "6 Se (2 at 2.87, 3 at 2.89 and 1 at 2.90 Å) and 2 Ag at 3.31 Å [YSe₆ octahedron, angles 85 to 100°]", "Se1": "1 Ag at 2.63 Å, 2 Y at 2.89 Å and 3 Ca (2 at 3.09 and 1 at 3.39 Å)", "Se2": "3 Y (2 at 2.87 and 1 at 2.90 Å) and 2 Ca at 3.02 Å", "Se3": "3 Ag (2 at 2.67 and 1 at 2.89 Å), 1 Y at 2.89 Å and 2 Ca at 3.12 Å"}, "lowest_mixture_of_other_formulas": [{"formula": "YAgSe2", "space_group": "P-42_1m", "share_of_atoms": 0.667, "formation_energy_eV_per_atom": -1.434, "structure_is_by_analogy": true}, {"formula": "CaSe", "space_group": "Fm-3m", "share_of_atoms": 0.333, "formation_energy_eV_per_atom": -2.324, "structure_is_from": "the Materials Project"}], "energy_above_that_mixture_meV_per_atom": 39}, "notes_on_the_results": {"notes": ["The crystal's relaxation moved far from the starting structure.", "Through its 4 Se, Ag shares edges with 2 Ag, 3 Ca and 2 Y, and corners with 2 Ag (Ag–Se–Ag 99°), 3 Ca and 1 Y. Through its 7 Se, Ca shares faces with 2 Ca, edges with 3 Ag, 2 Ca and 4 Y, and corners with 3 Ag and 6 Y. Through its 6 Se, Y shares edges with 2 Ag, 4 Ca and 4 Y, and corners with 1 Ag and 6 Ca.", "The formation energy is relative to fcc Ag, fcc Ca, hcp Y (ferromagnetic in r²SCAN, unlike the real metal; the moments lower that metal by about 40 meV per Y atom) and trigonal Se.", "No moments survive from a start with parallel spins.", "The band gap is indirect, from Γ to the zone-boundary point k = (0, 0, 0.5). The least direct gap lies at the zone-boundary point k = (0, 0, 0.5). Here k is in the reciprocal axes of the conventional cell."]}, "run_times": {"relaxation_and_ground_state": ["The learned potential PET-MAD, first guess at the structure, which DFT may not use (12 atoms): 15 s on 4 vCPUs (AMD EPYC).", "r²SCAN single point, 2 runs (12 atoms): 16 s (36 k-points, spin-polarised) and 28 s (144 k-points) on 4 vCPUs (AMD EPYC).", "r²SCAN relaxation (12 atoms, 36 k-points, 12 steps): 37 s on 4 vCPUs (AMD EPYC).", "r²SCAN single point with band energies (12 atoms, 36 k-points, bands at 93 k-points): 13 s on 16 vCPUs (AMD EPYC).", "r²SCAN single point with band energies (12 atoms, 36 k-points, bands at 22 k-points): 13 s on 4 vCPUs (AMD EPYC).", "Together these used 11 vCPU-minutes."]}}